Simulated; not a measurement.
{"formula": "GdNi2O4", "space_group": "C2/c", "property": "magnetic ground state among collinear orders", "method": {"name": "r²SCAN+U (U = 2.4 eV on Ni)", "program": "dft", "known_error": "On oxides and halides with a U in our tests, it told rightly whether a magnet has a net moment or is an antiferromagnet in 158 of 184, missed measured ordered moments by 0.3 μB on average, and gave an order to 10 of 11 that really have none. Its competing phases and elements may have used any of our builds. Put on one zero, their energies agreed within 0.13 meV per atom in nine of ten, but about one magnetic run in fifty ended in another state."}, "notes": ["The moments are spins alone, and a site's is that within a sphere whose radius is about 0.4 of its atom's shortest bond.", "A label such as Ni1 counts that element's sites, in the structure's order.", "In our tests on oxides, the gap in r²SCAN with a U missed measured ones by 0.5 eV on average, and was about as often too wide as too narrow.", "With a U, an order of the d orbitals can distort a crystal far more than it really does."], "caution": "Some of these results are doubtful; see the notes after them.", "values": {"magnetic_order": "antiferromagnetic", "kind_of_order_is_decided_in_this_method": true, "net_moment_μB_per_formula_unit": 0.0, "site_moments_μB": {"Gd": [6.87, -6.87], "Ni1": [0.92, -0.92], "Ni2": [1.63, -1.63], "O1": [0.04, -0.04]}, "list_of_orders": [{"order": "the ground state's order (spins opposed in all of the Ni1–Ni1 pairs at 2.84 Å, all of the Ni1–Ni2 pairs at 3.05 Å and half of the Gd–Ni2 pairs at 3.20 Å)", "energy_meV_per_magnetic_atom": -3.8}, {"order": "parallel spins", "energy_meV_per_magnetic_atom": 0}, {"order": "Gd opposed to Ni (spins opposed in none of the Ni1–Ni1 pairs at 2.84 Å, none of the Ni1–Ni2 pairs at 3.05 Å and all of the Gd–Ni2 pairs at 3.20 Å)", "energy_meV_per_magnetic_atom": 1.7}]}, "structure": {"cell": {"a": 7.392, "b": 9.71, "c": 5.692, "beta": 130.28}, "sites": [["Gd", "4e", 0, 0.372, 0.25], ["Ni", "4a", 0, 0, 0], ["Ni", "4c", 0.25, 0.25, 0], ["O", "8f", 0.109, 0.1813, 0.5893], ["O", "8f", 0.2043, 0.4356, 0.7901]], "relaxed_in": "r²SCAN+U (U = 2.4 eV on Ni)", "starting_structure": "a guess, made by putting other elements into another crystal's structure, and relaxing or resizing it with learned potentials"}, "ground_state": {"method": "r²SCAN+U", "program": "dft", "energy_above_hull_meV_per_atom": 118}, "notes_on_the_results": {"notes": ["By their coarse meshes of k-points, the list's energies can be several meV off.", "The crystal's relaxation began in space group I4_1/a with 14 atoms in the primitive cell, and didn't keep that symmetry.", "Ni spins are opposed in all of the Ni1–Ni1 pairs at 2.85 Å and in all of the Ni2–Ni2 pairs at 2.86 Å. Gd spins are opposed in all of the Gd–Gd pairs at 3.71 Å and in all at 3.78 Å.", "This is the lowest state found from 36 collinear starts. The list's distances and energies, per Gd or Ni atom, are from rougher runs with fewer k-points, on one structure close to the final one. With the two compared states relaxed and with the full k-points, this state lies 4.1 meV per Gd or Ni atom below parallel spins. The list leaves out further states, from +3.2 up.", "The electrons with a U may settle in several states, and this is the lowest that a search found in this cell. The orbitals with a U have less symmetry than the starting structure, and the atoms were free to follow. A run that starts from free atoms' orbitals, with high parallel spins, ends instead in a metal. That lies 6 meV per atom above the lowest state that a search of the orbitals finds, with both on a starting guess that a learned potential had relaxed and DFT hadn't."]}}